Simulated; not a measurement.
{"formula": "Na2CaPbCl8", "space_group": "P2/m", "property": "band gap", "method": {"name": "HSE06, without phonons or spin–orbit coupling, but for the values that name the coupling", "program": "dft", "known_error": "In our tests on 150 semiconductors to which it gave 1 to 4 eV, HSE06 missed the measured gap by 0.3 eV on average, and was up to about 1 eV too narrow in ionic ones."}, "notes": ["The change that spin–orbit coupling makes to the gap is from HSE06 made self-consistent with it.", "Coordinates of k are in the reciprocal axes of the conventional cell."], "values": {"band_gap_eV": 1.8, "gap_type": "indirect", "valence_top_at": "zone-boundary point k = (0.5, 0.5, 0)", "conduction_bottom_at": "Γ", "least_direct_gap_eV": 1.86, "least_direct_gap_at": "Γ", "band_gap_with_spin_orbit_eV": 1.83, "least_direct_gap_with_spin_orbit_eV": 1.89}, "structure": {"cell": {"a": 6.132, "b": 8.146, "c": 6.411, "beta": 92.48}, "sites": [["Na", "2i", 0, 0.2418, 0], ["Ca", "1g", 0.5, 0, 0.5], ["Pb", "1h", 0.5, 0.5, 0.5], ["Cl", "2m", 0.2364, 0, 0.1695], ["Cl", "2n", 0.2579, 0.5, 0.1699], ["Cl", "4o", 0.2665, 0.2714, 0.6509]], "relaxed_in": "r²SCAN+rVV10", "starting_structure": "a calculated one from the Alexandria database"}, "ground_state": {"method": "r²SCAN+rVV10", "program": "dft", "energy_above_hull_meV_per_atom": 67, "band_gap_eV": 1.03, "band_gap_with_spin_orbit_eV": 1.05, "magnetic_order": "none"}, "run_times": {"this_property": ["HSE06 single point with band energies, 2 runs (12 atoms): 10 s (12 k-points, bands at 1 k-point) and 32 s (54 k-points, bands at 8 k-points) on 16 vCPUs (Intel Xeon).", "HSE06+SOC single point with band energies (12 atoms, 12 k-points, bands at 1 k-point): 1.8 min on 16 vCPUs (Intel Xeon).", "Together these used 39 vCPU-minutes."]}}